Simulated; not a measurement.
{"formula": "YAlCO", "space_group": "P6_3mc", "property": "surface energy and band edges", "of": {"face": "(1 0 -1 0)", "termination": "half a plane of Al2O2, with YC at 0.99 Å beneath it as cut"}, "method": {"name": "r²SCAN on a slab, with HSE06 for the band edges that are marked so", "program": "dft", "known_error": "In our tests on ten faces, ionisation energies were on average 0.4 eV off in HSE06 and 0.8 in r²SCAN, and up to 1.1 and 1.7 too low (MgO), and seven faces' affinities 0.3 and 0.4 eV off on average, and up to 0.9 and 1.2; the surface energy is untested."}, "notes": ["The cut leaves half of one plane on each side, and a face that ends in a whole plane can have very different values.", "The cut breaks 5.6 Al–C (2.12 Å), 5.6 Y–C (2.53 Å) and 5.6 Y–O (2.28 Å) bonds per nm², besides 11.1 Y–Al (3.04 Å) contacts, for the two new faces together.", "The slab is bare and stoichiometric. A learned potential (PET-OMat) chose its cut and starting positions, from which r²SCAN relaxed it, with its middle held. A reconstruction may have been missed.", "The remaining notes are on the crystal's structure and ground state.", "The gap in r²SCAN is typically 20 to 30% too narrow, by our tests."], "values": {"surface_energy_J_per_m2": 1.34, "ionisation_energy_eV": 3.74, "electron_affinity_eV": 2.06, "ionisation_energy_hse06_eV": 4.01, "electron_affinity_hse06_eV": 1.8, "gap_at_face_eV": 1.67, "tensile_surface_stress_averaged_over_directions_N_per_m": 2.2, "outer_atoms_move_out_from_slab_middle_A": {"Al": -0.52, "O": -0.12}}, "structure": {"cell": {"a": 3.44, "c": 10.445}, "sites": [["Y", "2b", "1/3", "2/3", 0], ["Al", "2a", 0, 0, 0.2208], ["C", "2b", "1/3", "2/3", 0.65], ["O", "2a", 0, 0, 0.3929]], "relaxed_in": "r²SCAN", "starting_structure": "a calculated one, made by putting other elements into a structure from the Materials Project or the Crystallography Open Database and relaxing it with the learned potential PET-OMat", "slab": {"atoms": 48, "thickness_A": 17.9, "surface_cell": {"a": 3.44, "b": 10.45, "gamma": 90.0}}}, "ground_state": {"method": "r²SCAN", "program": "dft", "energy_above_hull_meV_per_atom": 23, "magnetic_order": "none"}, "run_times": {"this_property": ["The learned potential PET-OMat, first guess at the structure, which DFT may not use (8 atoms): 12 s on 4 vCPUs (AMD EPYC).", "The learned potential PET-OMat, screening and relaxations of candidate slabs, 5 runs (at most 128 atoms): from 28 s (1 face) to 5.3 min (12 faces) on 16 vCPUs, summing to 8.7 min.", "r²SCAN relaxation in a fixed cell (32 atoms, 10 k-points, cell with vacuum, 5 steps): 76 s on 4 vCPUs (Intel Xeon Platinum 8259CL).", "r²SCAN single point, 2 runs: 5 s (8 atoms, 108 k-points) and 69 s (32 atoms, 12 k-points, cell with vacuum) on 4 vCPUs (AMD EPYC).", "r²SCAN relaxation in a fixed cell, 3 runs (cell with vacuum): from 18 s (48 atoms, 6 k-points, 6 steps) to 23 s (72 atoms, 6 k-points, 5 steps) on 16 vCPUs, summing to 64 s.", "r²SCAN single point, 13 runs: from 4 s (8 atoms, 108 k-points) to 79 s (8 atoms, 2,080 k-points) on 4 vCPUs (AMD EPYC), summing to 5.4 min.", "r²SCAN single point, 9 runs: from 9 s (16 atoms, 256 k-points, cell with vacuum) to 3.1 min (96 atoms, 40 k-points, cell with vacuum) on 16 vCPUs (AMD EPYC), summing to 9.9 min.", "r²SCAN single point with band energies, 2 runs (cell with vacuum): 44 s (48 atoms, 12 k-points, bands at 23 k-points) and 67 s (72 atoms, 8 k-points, bands at 18 k-points) on 16 vCPUs (AMD EPYC).", "r²SCAN single point with band energies, 2 runs (8 atoms, bands at 1 k-point): 4 s (72 k-points) and 5 s (147 k-points) on 4 vCPUs (AMD EPYC).", "HSE06 single point with band energies (8 atoms, 147 k-points, bands at 2 k-points): 7 s on 16 vCPUs (AMD EPYC).", "HSE06 single point, 2 runs (cell with vacuum): 42 s (32 atoms, 8 k-points) and 71 s (48 atoms, 6 k-points) on 16 vCPUs (AMD EPYC).", "Together these used 6.8 vCPU-hours.", "These runs were for 6 cuts of its faces together."]}}